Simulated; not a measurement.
{"formula": "KNaTe", "space_group": "Pnma", "property": "point defect", "of": {"defect": "Na on K's site"}, "method": {"name": "HSE06 supercell at one k-point, with the atoms held where r²SCAN+rVV10 left them after a search in PBEsol, and corrected for its size", "program": "VASP 6.6.1, with our DFT code for the band gap and the permittivities, and pydefect 0.10.1 for the correction", "known_error": "This sort of defect wasn't checked systematically, but donors' levels deeper than 0.1 eV were 0.3 eV from measured ones on average, and anion vacancies' 0.5 eV; it binds localised holes less deeply than our study in r²SCAN, by up to 2 eV in the widest gaps."}, "notes": ["Charges from +2 to −2 were calculated, in a supercell of 48 atoms whose images lie 12.5 Å apart. There, at one k-point, VASP relaxed 15 defect structures with PBEsol, and then, with r²SCAN+rVV10, the best at each charge that the defect held. A relaxation stops, often at its first step in the second functional, once it is predicted to gain under 4 meV more in the first or 8 meV in the second, and that gain is counted. One that runs out of steps may have up to 50 meV left. The size correction (after Kumagai and Oba) uses a static permittivity of 7.4 to 8.1 by axis.", "An electron that might trap itself beside it wasn't sought. Places off the site weren't searched at a charge of 0, and so small an ion may lie lower at one. Only the nearest neighbours are listed, so longer bonds may be left out.", "The remaining notes are on the crystal's structure and ground state.", "The gap in r²SCAN+rVV10 is typically 20 to 30% too narrow, by our tests.", "With spin–orbit coupling a gap in r²SCAN+rVV10 is usually too narrow, so it needn't be nearer the real one than the gap without."], "caution": "Some of these results are doubtful; see the notes after them.", "values": {"host_band_gap_eV": 2.89, "stable_charges": [0], "transition_levels": []}, "structure": {"cell": {"a": 8.491, "b": 5.106, "c": 9.186}, "sites": [["K", "4c", 0.0113, 0.25, 0.1892], ["Na", "4c", 0.1473, 0.25, 0.5747], ["Te", "4c", 0.2767, 0.25, 0.8952]], "relaxed_in": "r²SCAN+rVV10", "starting_structure": "a measured one from the Crystallography Open Database"}, "ground_state": {"method": "r²SCAN+rVV10", "program": "our DFT code", "energy_above_hull_meV_per_atom": 0, "magnetic_order": "none"}, "notes_on_the_results": {"notes": ["VASP then ran HSE06 on two of the defect's structures and on the perfect cell, with the atoms held. Those are the states that were stable in r²SCAN or might become so, and the hybrid hasn't tested any other charge. The valence-band top is the perfect cell's highest level, moved by r²SCAN's step from its k-point to the true top, and the gap of 2.9 eV is HSE06's by our DFT code. These values leave out spin–orbit coupling, which narrows the ground state's gap by 0.20 eV.", "The defect is neutral at every Fermi level, with no level found in the gap. No positive state was found to be stable in the gap (though the crossing (+1/0) lies only 0.19 eV inside the valence band). No negative state was found to be stable in the gap.", "Counting from the valence-band top, the study from r²SCAN+rVV10's energies, in the same gap, has (+1/0) at 0.17 eV.", "At a charge of 0, it has 5 Te at 3.22 to 3.64 Å and 6 Na at 3.67 to 3.94 Å, where K had 5 Te at 3.52 to 3.65 Å and 6 Na at 3.61 to 4.00 Å.", "HSE06 often makes so wide a gap too narrow, by a few tenths of an eV or, in the widest, by over 2 eV, so levels may lie further from one edge or both than is given, and one just inside the true gap may be missed.", "The remaining notes are on the crystal's structure and ground state.", "An estimate puts this formula's other structure higher. It rests on a stored DFT result in our DFT code's r²SCAN, shifted by a fit to the scale of our DFT code's r²SCAN+rVV10. Only the shift depends on a structure that a learned potential relaxed."]}, "run_times": {"this_property": ["Our DFT code, r²SCAN single point, 2 runs (12 atoms): 6 s (24 k-points) and 15 s (90 k-points) on 4 vCPUs (Intel Xeon).", "Our DFT code, r²SCAN single point with band energies (12 atoms, 24 k-points, bands at 54 k-points): 7 s on 16 vCPUs (Intel Xeon).", "Our DFT code, r²SCAN single point with band energies, 2 runs (12 atoms, bands at 4 k-points): 9 s (24 k-points) and 12 s (54 k-points) on 4 vCPUs (Intel Xeon).", "Our DFT code, HSE06 single point (12 atoms, 45 k-points): 58 s on 16 vCPUs (Intel Xeon).", "Our DFT code, r²SCAN DFPT Γ-point phonons, permittivity and Born charges with their ground state (12 atoms, 54 k-points, 360-point k-mesh for the field's response in a reduced basis): 7.0 min on 16 vCPUs (Intel Xeon).", "pydefect, finite-size charge corrections, 20 runs: 2 to 4 s each on 4 vCPUs, summing to 49 s.", "Its runs, timed or not, include those on the perfect crystal, and the semilocal search for the defect's structures."]}}